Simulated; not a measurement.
{"formula": "MgZr3Co2", "space_group": "P4/mmm", "property": "magnetic ground state among collinear orders", "method": {"name": "r²SCAN", "program": "dft", "known_error": "On metals of V to Ni other than oxides and halides in our tests, it told rightly whether a magnet has a net moment or is an antiferromagnet in 82 of 96, made strong magnets' net moments 14% too large on average, and gave moments to 13 of 22 that have no magnetic order. Its competing phases and elements may have used any of our builds. Put on one zero, their energies agreed within 0.13 meV per atom in nine of ten, but about one magnetic run in fifty ended in another state."}, "notes": ["The moments are spins alone, and a site's is that within a sphere whose radius is about 0.4 of its atom's shortest bond.", "A label such as Zr1 counts that element's sites, in the structure's order.", "r²SCAN puts the magnetic metals Cr, Fe and Co too low in energy beside many of their compounds, so one that has been made can seem unstable, most of all where that element is among its competing phases.", "Plain r²SCAN's moments in the antiferromagnetic metals that we tested were about right where the measured ones are large, but 1 to 2 μB too high where those are about 2 μB or less. Plain r²SCAN also gives moments, small or large, to many metals that have no magnetic order."], "caution": "Some of these results are doubtful; see the notes after them.", "structure": {"cell": {"a": 3.214, "c": 10.74}, "sites": [["Mg", "1a", 0, 0, 0], ["Zr", "1d", 0.5, 0.5, 0.5], ["Zr", "2h", 0.5, 0.5, 0.2021], ["Co", "2g", 0, 0, 0.3496]], "relaxed_in": "r²SCAN", "starting_structure": "a calculated one from the Alexandria database"}, "values": {"magnetic_order": "antiferromagnetic", "kind_of_order_is_decided_in_this_method": true, "net_moment_μB_per_formula_unit": 0.0, "site_moments_μB": {"Zr1": [0.26, -0.26], "Zr2": [0.17, -0.17], "Co": [1.57, -1.57]}, "list_of_orders": [{"order": "the ground state's order (spins opposed in none of the Co–Co pairs at 3.19 Å, none at 3.21 Å and all at 7.74 Å)", "energy_meV_per_magnetic_atom": -1.6}, {"order": "parallel spins", "energy_meV_per_magnetic_atom": 0}, {"order": "spins opposed in none of the Co–Co pairs at 3.19 Å, all at 3.21 Å and none at 7.74 Å", "energy_meV_per_magnetic_atom": 17.8}, {"order": "spins opposed in none of the Co–Co pairs at 3.19 Å, all at 3.21 Å and all at 7.74 Å", "energy_meV_per_magnetic_atom": 18.8}, {"order": "spins opposed in all of the Co–Co pairs at 3.19 Å, none at 3.21 Å and all at 7.74 Å", "energy_meV_per_magnetic_atom": 92}]}, "ground_state": {"method": "r²SCAN", "program": "dft", "energy_above_hull_meV_per_atom": 48}, "notes_on_the_results": {"notes": ["By their coarse meshes of k-points, the list's energies can be several meV off.", "Spins are parallel out to 7.19 Å, and opposed in all of the Co–Co pairs at 7.51 Å and in none at 7.88 Å. The spins form (001) layers 3.2 to 7.5 Å apart, two up and two down.", "This is the lowest state found from 14 collinear starts. The list's distances and energies, per Co, are from rougher runs with fewer k-points, on the structure relaxed from parallel spins. With the two compared states relaxed and with the full k-points, this state lies 7.2 meV per Co below parallel spins. The list leaves out further states, from +39 up."]}}